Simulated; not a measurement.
{"formula": "YBO3", "space_group": "P-1", "property": "refractive index and optical absorption", "method": {"name": "r²SCAN by independent particles, moved to HSE06's gap, without excitons, local fields, phonons or spin–orbit coupling", "program": "dft", "known_error": "In our tests on 54 crystals with direct gaps over 1.2 eV, it missed the refractive index measured below the gap by 3% on average, while Abbe numbers were about a quarter too high, and absorption near the edge was often only half the measured."}, "notes": ["Local fields, which are strong in a molecule or a molecular ion, would lower the index most along its bonds, and can halve the birefringence.", "The onsets share the error of HSE06's gap. In our tests on 19 crystals other than halides to which it gave over 6 eV, HSE06 missed the measured gap, mostly an edge of absorption, by 0.65 eV on average, and was usually too narrow.", "The remaining notes are on the crystal's structure and ground state.", "The gap in r²SCAN is typically 20 to 30% too narrow, by our tests."], "structure": {"cell": {"a": 6.132, "b": 6.361, "c": 6.36, "alpha": 92.44, "beta": 107.81, "gamma": 107.58}, "sites": [["Y", "2i", 0.0507, 0.2699, 0.3399], ["Y", "2i", 0.4412, 0.8182, 0.2215], ["B", "2i", 0.0213, 0.2388, 0.785], ["B", "2i", 0.4828, 0.2788, 0.2664], ["O", "2i", 0.0392, 0.775, 0.027], ["O", "2i", 0.0897, 0.6446, 0.3699], ["O", "2i", 0.1531, 0.1255, 0.7179], ["O", "2i", 0.3693, 0.1282, 0.3852], ["O", "2i", 0.3832, 0.7957, 0.8396], ["O", "2i", 0.4391, 0.474, 0.2573]], "relaxed_in": "r²SCAN", "starting_structure": "a guess, made by putting other elements into another crystal's structure, and relaxing or resizing it with learned potentials"}, "values": {"refractive_index_at_long_wavelengths": 1.79, "electronic_permittivity": 3.2, "refractive_index_at_589_nm": 1.81, "refractive_index_at_589_nm_by_polarisation": {"at 61° from a": 1.75, "at 33° from c": 1.83, "at 31° from a": 1.85}, "birefringence_at_long_wavelengths": 0.098, "birefringence_at_589_nm": 0.102, "abbe_number": 61, "onset_of_direct_absorption_at_1_per_μm_eV": 7.36, "onset_above_band_gap_eV": 0.16, "onset_of_direct_absorption_at_10_per_μm_eV": 7.78, "direct_absorption_at_589_nm_per_μm": 0, "efficiency_of_an_ideal_solar_cell_0.5_μm_thick_by_direct_absorption_percent": 0.0}, "ground_state": {"method": "r²SCAN", "program": "dft", "energy_above_hull_meV_per_atom": 23, "magnetic_order": "none"}, "notes_on_the_results": {"notes": ["Every transition is moved up by 1.11 eV, which makes the least direct gap 7.30 eV, as in HSE06. The band gap in HSE06 is 7.20 eV, and without phonons nothing is absorbed between the two.", "The transition across r²SCAN's least direct gap, at Γ, is weak: its Kane energy 2|p|²/m is 0.14 eV, as a mean over polarisations. The first transition at that point whose mean Kane energy is 1 eV or more lies 0.63 eV higher.", "Some polarisation reaches 1 per μm at 7.34 eV, and at 7.46 eV all of them do, a spread of 0.12 eV. The first polarisation lies at 34° from c and the last nearly perpendicular to the ac plane, 87° apart.", "Up to 14 eV, the mean ε₂, smoothed by 0.1 eV, has a peak of 4.7 at 9.3 eV.", "The remaining notes are on the crystal's structure and ground state.", "The crystal lies 23 meV per atom above another structure of this formula, one from the Materials Project in space group Cmcm."]}, "run_times": {"this_property": ["HSE06 single point with band energies (20 atoms, 3×3×3 k-mesh, bands at 10 k-points): 18 s on 16 vCPUs (AMD EPYC).", "r²SCAN single point with independent-particle optics (20 atoms, 96 k-points, 24-point k-mesh for the optics, 140 bands, k·p interpolation between the k-points): 24 s on 16 vCPUs (AMD EPYC).", "r²SCAN single point with independent-particle optics (20 atoms, 96 k-points, 1 k-point for the optics, 58 empty bands): 16 s on 16 vCPUs (AMD EPYC).", "Together these used 15 vCPU-minutes."]}}